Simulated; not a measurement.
{"material": "Cu₃Au(111) on NiGe(011) (MnP structure)", "family": "metal films on silicides and a germanide", "design": {"metal": "Cu3Au(111)", "substrate": "NiGe(011)"}, "interface": "Cu₃Au(111) on NiGe(011) (MnP structure)", "metal_structure": "L1₂", "model": "A clean film on a clean face, at 0 K. It is strained to a common cell with at least six of its atoms to a layer, and never to a smaller one or a multiple of that, even where the two lattices match, so it usually meets the face at many different sites. The work of adhesion is the work to part them, or twice the metal's surface energy if that is less. The contact angle follows from it by the Young–Dupré equation.", "method": "r²SCAN+rVV10 with PAW at 450 eV, in the DFT code. The learned potential PET-MAD searched for the face's reconstruction and the film's placing, and DFT relaxed the lowest that it found, with the ceramic's lower half held and the film's outer layers rigid. There is no dipole correction. Each material's crystal and surface energy, and an insulator's band edges, were calculated once beforehand, and aren't among this design's timed runs.", "check_against_measurements": {"summary": "No measurement of wetting was found for these crystals, so the values are unchecked. On insulating oxides and halides, the same method's changes were 0.73 J/m² off, against 0.84 for predicting none.", "properties": {}}, "warnings": ["The film is perfectly ordered, and none of its elements is let gather at a face. Its contact angle is only formal."], "work_of_adhesion_J_per_m2": 2.29, "work_to_part_J_per_m2": 2.29, "work_to_part_before_sides_relax_J_per_m2": 2.72, "work_to_part_by_PET_MAD_J_per_m2": 1.76, "given_back_as_sides_relax_J_per_m2": {"film": 0.34, "ceramic": 0.09}, "contact_angle_degrees": 66, "metal_surface_energy_J_per_m2": 1.63, "ceramic_surface_energy_mean_of_both_faces_J_per_m2": 1.6, "first_layer_above_highest_ceramic_atom_angstrom": 1.79, "first_layer_to_nearest_ceramic_atom": {"Au–Ge": {"least_angstrom": 2.44, "mean_angstrom": 2.61, "film_atoms": 6, "film_atoms_near_the_least": 6, "near_means_within_angstrom": 0.35}, "Au–Ni": {"least_angstrom": 2.7, "mean_angstrom": 2.93, "film_atoms": 6, "film_atoms_near_the_least": 4, "near_means_within_angstrom": 0.35}, "Cu–Ge": {"least_angstrom": 2.29, "mean_angstrom": 2.55, "film_atoms": 18, "film_atoms_near_the_least": 12, "near_means_within_angstrom": 0.35}, "Cu–Ni": {"least_angstrom": 2.61, "mean_angstrom": 2.9, "film_atoms": 18, "film_atoms_near_the_least": 11, "near_means_within_angstrom": 0.35}}, "in_the_top_angstrom_of_a_cell_of_the_bare_face": "2 Ge and 2 Ni", "area_angstrom2": 142.6, "film_principal_strains": [0.0087, -0.015], "angle_as_laid_between_film_shortest_in_plane_bond_and_face_shortest_repeat_degrees": 0.0, "k_mesh": [5, 1, 1], "crystals": ["NiGe is indexed in Pnma, with a = 5.301 Å, b = 3.433 Å, c = 5.782 Å, as DFT relaxed it. It started from the Crystallography Open Database's entry 9008935, which PET-MAD relaxed first.", "Cu₃Au is indexed in Pm-3m, with a = 3.716 Å, as DFT relaxed it. It started from the Crystallography Open Database's entry 9013496, which PET-MAD relaxed first."], "structure_relaxed_by_PET_MAD": {"cell_angstrom": [[5.301, 0.0, 0.0], [0.0, 26.898, 0.0], [0.0, 0.0, 27.074]], "elements": ["Ge", "Ge", "Ge", "Ge", "Ge", "Ge", "Ge", "Ge", "Ni", "Ni", "Ni", "Ni", "Ni", "Ni", "Ni", "Ni", "Ni", "Ni", "Ni", "Ni", "Ni", "Ni", "Ni", "Ni", "Ge", "Ge", "Ge", "Ge", "Ge", "Ge", "Ge", "Ge", "Ge", "Ge", "Ge", "Ge", "Ge", "Ge", "Ge", "Ge", "Ni", "Ni", "Ni", "Ni", "Ni", "Ni", "Ni", "Ni", "Ni", "Ni", "Ni", "Ni", "Ni", "Ni", "Ni", "Ni", "Ge", "Ge", "Ge", "Ge", "Ge", "Ge", "Ge", "Ge", "Ge", "Ge", "Ge", "Ge", "Ge", "Ge", "Ge", "Ge", "Ni", "Ni", "Ni", "Ni", "Ni", "Ni", "Ni", "Ni", "Ni", "Ni", "Ni", "Ni", "Ni", "Ni", "Ni", "Ni", "Ge", "Ge", "Ge", "Ge", "Ge", "Ge", "Ge", "Ge", "Cu", "Cu", "Cu", "Cu", "Cu", "Cu", "Cu", "Cu", "Cu", "Cu", "Cu", "Cu", "Cu", "Cu", "Cu", "Cu", "Cu", "Cu", "Au", "Au", "Au", "Au", "Au", "Au", "Cu", "Cu", "Cu", "Cu", "Cu", "Cu", "Cu", "Cu", "Cu", "Cu", "Cu", "Cu", "Cu", "Cu", "Cu", "Cu", "Cu", "Cu", "Au", "Au", "Au", "Au", "Au", "Au", "Cu", "Cu", "Cu", "Cu", "Cu", "Cu", "Cu", "Cu", "Cu", "Cu", "Cu", "Cu", "Cu", "Cu", "Cu", "Cu", "Cu", "Cu", "Au", "Au", "Au", "Au", "Au", "Au", "Cu", "Cu", "Cu", "Cu", "Cu", "Cu", "Cu", "Cu", "Cu", "Cu", "Cu", "Cu", "Cu", "Cu", "Cu", "Cu", "Cu", "Cu", "Au", "Au", "Au", "Au", "Au", "Au"], "positions_angstrom": [[4.358, 6.198, 5.501], [4.358, 12.922, 5.501], [4.358, 19.646, 5.501], [4.358, 26.371, 5.501], [3.594, 2.836, 5.5], [3.594, 9.56, 5.5], [3.594, 16.284, 5.5], [3.594, 23.009, 5.5], [5.272, 1.479, 6.398], [5.272, 8.204, 6.398], [5.272, 14.928, 6.398], [5.272, 21.653, 6.398], [2.68, 4.841, 6.398], [2.68, 11.566, 6.398], [2.68, 18.29, 6.398], [2.68, 25.014, 6.398], [5.226, 4.187, 6.594], [5.226, 10.911, 6.594], [5.226, 17.635, 6.594], [5.226, 24.36, 6.594], [2.724, 0.824, 6.593], [2.724, 7.549, 6.593], [2.724, 14.273, 6.593], [2.724, 20.998, 6.593], [1.0, 6.178, 7.316], [1.0, 12.902, 7.316], [1.0, 19.626, 7.316], [1.0, 26.351, 7.316], [1.65, 2.815, 7.316], [1.65, 9.54, 7.316], [1.65, 16.264, 7.316], [1.65, 22.988, 7.316], [4.265, 1.02, 8.42], [4.265, 7.744, 8.42], [4.265, 14.469, 8.42], [4.265, 21.193, 8.42], [3.685, 4.382, 8.421], [3.685, 11.106, 8.421], [3.685, 17.831, 8.421], [3.685, 24.555, 8.421], [0.029, 2.991, 9.187], [0.029, 9.715, 9.187], [0.029, 16.44, 9.187], [0.029, 23.164, 9.187], [2.622, 6.353, 9.187], [2.622, 13.078, 9.187], [2.622, 19.802, 9.187], [2.622, 26.526, 9.187], [5.291, 5.814, 9.528], [5.285, 12.535, 9.504], [5.284, 19.268, 9.527], [5.291, 25.992, 9.506], [2.666, 2.465, 9.518], [2.671, 9.176, 9.515], [2.664, 15.914, 9.512], [2.672, 22.63, 9.519], [1.039, 1.049, 10.346], [1.066, 7.762, 10.38], [1.034, 14.492, 10.316], [1.064, 21.214, 10.381], [1.597, 4.397, 10.424], [1.597, 11.121, 10.344], [1.58, 17.846, 10.412], [1.604, 24.578, 10.35], [4.253, 2.746, 11.36], [4.289, 9.432, 11.35], [4.255, 16.176, 11.352], [4.298, 22.89, 11.349], [3.696, 6.082, 11.368], [3.653, 12.776, 11.314], [3.696, 19.522, 11.376], [3.677, 26.263, 11.316], [0.025, 4.695, 12.28], [0.042, 11.431, 12.199], [-0.005, 18.111, 12.335], [0.056, 24.889, 12.191], [2.595, 1.345, 12.167], [2.644, 8.087, 12.268], [2.598, 14.764, 12.136], [2.656, 21.521, 12.271], [-0.04, 0.681, 12.419], [-0.018, 7.448, 12.471], [-0.066, 14.12, 12.362], [-0.042, 20.928, 12.49], [2.67, 4.065, 12.568], [2.705, 10.831, 12.393], [2.671, 17.506, 12.516], [2.739, 24.297, 12.41], [0.881, 2.677, 13.2], [0.961, 9.482, 13.158], [0.928, 16.084, 13.151], [1.014, 22.941, 13.135], [1.743, 6.121, 13.163], [1.674, 12.834, 13.196], [1.675, 19.558, 13.111], [1.735, 26.279, 13.191], [6.744, 7.969, 15.025], [4.154, 30.355, 14.765], [6.691, 17.011, 15.246], [4.047, 12.47, 14.165], [6.397, 25.969, 15.41], [4.009, 21.437, 14.829], [5.381, 10.297, 15.169], [2.86, 32.556, 15.188], [5.41, 19.186, 14.966], [2.773, 14.825, 14.785], [5.373, 28.135, 15.028], [2.57, 23.689, 14.991], [4.118, 7.995, 14.842], [6.963, 30.458, 15.245], [4.194, 16.942, 14.717], [7.154, 12.621, 15.493], [4.059, 25.926, 14.186], [6.721, 21.396, 14.999], [2.818, 10.249, 15.059], [5.385, 32.614, 15.073], [2.88, 19.115, 15.204], [5.344, 14.567, 15.121], [2.798, 28.082, 15.022], [5.131, 23.753, 15.172], [4.118, 9.454, 17.229], [6.73, 31.91, 17.305], [4.141, 18.409, 17.29], [6.647, 14.032, 17.38], [4.151, 27.36, 17.187], [6.717, 22.91, 17.204], [2.796, 11.569, 17.407], [5.423, 7.229, 17.234], [2.746, 20.69, 17.248], [5.4, 16.176, 17.247], [2.821, 29.598, 17.266], [5.394, 25.075, 17.409], [6.736, 9.463, 17.227], [4.106, 31.873, 17.267], [6.761, 18.448, 17.32], [3.954, 13.878, 17.165], [6.808, 27.442, 17.324], [4.022, 22.875, 17.277], [5.411, 11.75, 17.25], [2.787, 7.255, 17.228], [5.392, 20.677, 17.194], [2.802, 16.178, 17.208], [5.43, 29.642, 17.218], [2.785, 25.154, 17.213], [6.745, 10.982, 19.429], [4.094, 33.397, 19.429], [6.745, 19.948, 19.429], [4.094, 15.465, 19.429], [6.745, 28.914, 19.429], [4.094, 24.431, 19.429], [2.769, 8.741, 19.429], [5.42, 31.156, 19.429], [2.769, 17.707, 19.429], [5.42, 13.224, 19.429], [2.769, 26.673, 19.429], [5.42, 22.19, 19.429], [4.094, 10.982, 19.429], [6.745, 33.397, 19.429], [4.094, 19.948, 19.429], [6.745, 15.465, 19.429], [4.094, 28.914, 19.429], [6.745, 24.431, 19.429], [5.42, 8.741, 19.429], [2.769, 31.156, 19.429], [5.42, 17.707, 19.429], [2.769, 13.224, 19.429], [5.42, 26.673, 19.429], [2.769, 22.19, 19.429], [6.745, 7.994, 21.574], [4.094, 30.408, 21.574], [6.745, 16.96, 21.574], [4.094, 12.477, 21.574], [6.745, 25.925, 21.574], [4.094, 21.442, 21.574], [5.42, 10.235, 21.574], [2.769, 32.65, 21.574], [5.42, 19.201, 21.574], [2.769, 14.718, 21.574], [5.42, 28.167, 21.574], [2.769, 23.684, 21.574], [4.094, 7.994, 21.574], [6.745, 30.408, 21.574], [4.094, 16.96, 21.574], [6.745, 12.477, 21.574], [4.094, 25.925, 21.574], [6.745, 21.442, 21.574], [2.769, 10.235, 21.574], [5.42, 32.65, 21.574], [2.769, 19.201, 21.574], [5.42, 14.718, 21.574], [2.769, 28.167, 21.574], [5.42, 23.684, 21.574]]}, "structure_relaxed_by_DFT": {"cell_angstrom": [[5.301, 0.0, 0.0], [0.0, 26.898, 0.0], [0.0, 0.0, 27.074]], "elements": ["Ge", "Ge", "Ge", "Ge", "Ge", "Ge", "Ge", "Ge", "Ni", "Ni", "Ni", "Ni", "Ni", "Ni", "Ni", "Ni", "Ni", "Ni", "Ni", "Ni", "Ni", "Ni", "Ni", "Ni", "Ge", "Ge", "Ge", "Ge", "Ge", "Ge", "Ge", "Ge", "Ge", "Ge", "Ge", "Ge", "Ge", "Ge", "Ge", "Ge", "Ni", "Ni", "Ni", "Ni", "Ni", "Ni", "Ni", "Ni", "Ni", "Ni", "Ni", "Ni", "Ni", "Ni", "Ni", "Ni", "Ge", "Ge", "Ge", "Ge", "Ge", "Ge", "Ge", "Ge", "Ge", "Ge", "Ge", "Ge", "Ge", "Ge", "Ge", "Ge", "Ni", "Ni", "Ni", "Ni", "Ni", "Ni", "Ni", "Ni", "Ni", "Ni", "Ni", "Ni", "Ni", "Ni", "Ni", "Ni", "Ge", "Ge", "Ge", "Ge", "Ge", "Ge", "Ge", "Ge", "Cu", "Cu", "Cu", "Cu", "Cu", "Cu", "Cu", "Cu", "Cu", "Cu", "Cu", "Cu", "Cu", "Cu", "Cu", "Cu", "Cu", "Cu", "Au", "Au", "Au", "Au", "Au", "Au", "Cu", "Cu", "Cu", "Cu", "Cu", "Cu", "Cu", "Cu", "Cu", "Cu", "Cu", "Cu", "Cu", "Cu", "Cu", "Cu", "Cu", "Cu", "Au", "Au", "Au", "Au", "Au", "Au", "Cu", "Cu", "Cu", "Cu", "Cu", "Cu", "Cu", "Cu", "Cu", "Cu", "Cu", "Cu", "Cu", "Cu", "Cu", "Cu", "Cu", "Cu", "Au", "Au", "Au", "Au", "Au", "Au", "Cu", "Cu", "Cu", "Cu", "Cu", "Cu", "Cu", "Cu", "Cu", "Cu", "Cu", "Cu", "Cu", "Cu", "Cu", "Cu", "Cu", "Cu", "Au", "Au", "Au", "Au", "Au", "Au"], "positions_angstrom": [[4.358, 6.198, 5.501], [4.358, 12.922, 5.501], [4.358, 19.646, 5.501], [4.358, 26.371, 5.501], [3.594, 2.836, 5.5], [3.594, 9.56, 5.5], [3.594, 16.284, 5.5], [3.594, 23.009, 5.5], [5.272, 1.479, 6.398], [5.272, 8.204, 6.398], [5.272, 14.928, 6.398], [5.272, 21.653, 6.398], [2.68, 4.841, 6.398], [2.68, 11.566, 6.398], [2.68, 18.29, 6.398], [2.68, 25.014, 6.398], [5.226, 4.187, 6.594], [5.226, 10.911, 6.594], [5.226, 17.635, 6.594], [5.226, 24.36, 6.594], [2.724, 0.824, 6.593], [2.724, 7.549, 6.593], [2.724, 14.273, 6.593], [2.724, 20.998, 6.593], [1.0, 6.178, 7.316], [1.0, 12.902, 7.316], [1.0, 19.626, 7.316], [1.0, 26.351, 7.316], [1.65, 2.815, 7.316], [1.65, 9.54, 7.316], [1.65, 16.264, 7.316], [1.65, 22.988, 7.316], [4.265, 1.02, 8.42], [4.265, 7.744, 8.42], [4.265, 14.469, 8.42], [4.265, 21.193, 8.42], [3.685, 4.382, 8.421], [3.685, 11.106, 8.421], [3.685, 17.831, 8.421], [3.685, 24.555, 8.421], [0.029, 2.991, 9.187], [0.029, 9.715, 9.187], [0.029, 16.44, 9.187], [0.029, 23.164, 9.187], [2.622, 6.353, 9.187], [2.622, 13.078, 9.187], [2.622, 19.802, 9.187], [2.622, 26.526, 9.187], [5.289, 5.807, 9.513], [5.281, 12.527, 9.496], [5.284, 19.256, 9.508], [5.288, 25.98, 9.496], [2.663, 2.454, 9.512], [2.672, 9.168, 9.505], [2.664, 15.904, 9.506], [2.672, 22.619, 9.51], [1.035, 1.041, 10.34], [1.063, 7.759, 10.367], [1.029, 14.486, 10.311], [1.058, 21.208, 10.364], [1.595, 4.393, 10.403], [1.601, 11.12, 10.342], [1.584, 17.84, 10.393], [1.607, 24.575, 10.346], [4.263, 2.728, 11.355], [4.294, 9.42, 11.353], [4.271, 16.169, 11.347], [4.31, 22.875, 11.349], [3.685, 6.065, 11.36], [3.652, 12.77, 11.32], [3.682, 19.508, 11.364], [3.672, 26.245, 11.318], [0.019, 4.686, 12.266], [0.038, 11.42, 12.2], [-0.012, 18.114, 12.313], [0.049, 24.874, 12.202], [2.599, 1.339, 12.162], [2.643, 8.068, 12.25], [2.604, 14.774, 12.118], [2.659, 21.507, 12.243], [-0.05, 0.664, 12.407], [-0.021, 7.42, 12.444], [-0.068, 14.111, 12.356], [-0.046, 20.898, 12.458], [2.666, 4.042, 12.521], [2.708, 10.81, 12.39], [2.67, 17.49, 12.476], [2.744, 24.268, 12.399], [0.874, 2.665, 13.178], [0.951, 9.46, 13.148], [0.924, 16.085, 13.135], [1.014, 22.913, 13.116], [1.748, 6.096, 13.148], [1.702, 12.84, 13.154], [1.675, 19.54, 13.092], [1.74, 26.268, 13.166], [6.747, 7.957, 15.009], [4.157, 30.346, 14.734], [6.707, 17.013, 15.208], [4.081, 12.418, 14.258], [6.437, 25.956, 15.372], [4.021, 21.436, 14.768], [5.389, 10.266, 15.161], [2.862, 32.559, 15.169], [5.417, 19.178, 14.947], [2.754, 14.761, 14.8], [5.394, 28.122, 15.016], [2.587, 23.702, 14.964], [4.117, 7.978, 14.789], [6.958, 30.456, 15.203], [4.165, 16.926, 14.734], [7.043, 12.546, 15.425], [4.059, 25.906, 14.23], [6.739, 21.408, 14.996], [2.819, 10.225, 15.025], [5.388, 32.6, 15.042], [2.883, 19.133, 15.175], [5.337, 14.576, 15.086], [2.812, 28.091, 14.975], [5.156, 23.739, 15.147], [4.108, 9.464, 17.207], [6.728, 31.92, 17.26], [4.161, 18.404, 17.23], [6.677, 14.024, 17.307], [4.152, 27.375, 17.154], [6.716, 22.919, 17.178], [2.798, 11.596, 17.338], [5.419, 7.244, 17.18], [2.74, 20.699, 17.209], [5.415, 16.174, 17.211], [2.823, 29.614, 17.214], [5.399, 25.091, 17.35], [6.745, 9.476, 17.202], [4.114, 31.88, 17.231], [6.764, 18.459, 17.274], [3.982, 13.9, 17.152], [6.819, 27.452, 17.268], [4.021, 22.886, 17.237], [5.399, 11.753, 17.215], [2.79, 7.26, 17.185], [5.377, 20.684, 17.145], [2.811, 16.188, 17.158], [5.43, 29.651, 17.167], [2.797, 25.163, 17.168], [6.746, 10.979, 19.364], [4.095, 33.394, 19.364], [6.746, 19.945, 19.364], [4.095, 15.462, 19.364], [6.746, 28.91, 19.364], [4.095, 24.428, 19.364], [2.77, 8.737, 19.364], [5.421, 31.152, 19.364], [2.77, 17.703, 19.364], [5.421, 13.22, 19.364], [2.77, 26.669, 19.364], [5.421, 22.186, 19.364], [4.096, 10.979, 19.364], [6.746, 33.394, 19.364], [4.096, 19.945, 19.364], [6.746, 15.462, 19.364], [4.096, 28.91, 19.364], [6.746, 24.428, 19.364], [5.421, 8.737, 19.364], [2.77, 31.152, 19.364], [5.421, 17.703, 19.364], [2.77, 13.22, 19.364], [5.421, 26.669, 19.364], [2.77, 22.186, 19.364], [6.746, 7.99, 21.509], [4.095, 30.405, 21.509], [6.746, 16.956, 21.509], [4.095, 12.473, 21.509], [6.746, 25.922, 21.509], [4.095, 21.439, 21.509], [5.421, 10.232, 21.509], [2.77, 32.646, 21.509], [5.421, 19.198, 21.509], [2.77, 14.715, 21.509], [5.421, 28.163, 21.509], [2.77, 23.68, 21.509], [4.095, 7.99, 21.509], [6.746, 30.405, 21.509], [4.095, 16.956, 21.509], [6.746, 12.473, 21.509], [4.095, 25.922, 21.509], [6.746, 21.439, 21.509], [2.77, 10.232, 21.509], [5.421, 32.646, 21.509], [2.77, 19.198, 21.509], [5.421, 14.715, 21.509], [2.77, 28.163, 21.509], [5.421, 23.68, 21.509]]}, "run_times": ["search of a film's placings with PET-MAD (192 atoms): 215 s on 16 vCPUs (AMD EPYC).", "r²SCAN+rVV10 relaxation of a slab (192 atoms): 302 s on 60 vCPUs (AMD EPYC).", "r²SCAN+rVV10 relaxation of a slab, 4 runs (96 atoms): 144 to 2,117 s each on 16 vCPUs (AMD EPYC, Intel Xeon)."]}